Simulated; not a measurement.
{"formula": "Au2Al2Sn", "space_group": "P6_3/mmc", "property": "Bader charges", "method": {"name": "r²SCAN, with Bader's analysis of the density", "program": "our DFT code", "known_error": "In our tests on over 100 crystals, our DFT code's and VASP's mean charges of an element differed by 0.01 e in the median, and by about 0.3 e at most, in perchlorates, where our DFT code's match a calculation with all the electrons."}, "notes": ["A Bader charge is not an oxidation state: in a salt it's usually smaller, and in an alloy it also counts how the atoms share the space.", "Our own script averages the atoms' charges, and gives any maximum of the density on a bond between two like atoms of a non-metal or metalloid to those atoms.", "Electrons between the atoms, as in an electride, count as an atom's unless the density has a maximum there.", "The values leave out spin–orbit coupling."], "values": {"mean_charges_e": {"Au": -2.18, "Al": 1.87, "Sn": 0.61}, "mean_basin_volumes_Å3": {"Au": 31.2, "Al": 8.2, "Sn": 20.8}}, "structure": {"cell": {"a": 4.252, "c": 12.71}, "sites": [["Au", "4f", "1/3", "2/3", 0.1334], ["Al", "4f", "1/3", "2/3", 0.5665], ["Sn", "2b", 0, 0, 0.25]], "relaxed_in": "r²SCAN", "starting_structure": "a calculated one, made by putting other elements into a structure from the Materials Project or the Crystallography Open Database and relaxing it with the learned potential PET-OMat"}, "ground_state": {"method": "r²SCAN", "program": "our DFT code", "energy_above_hull_meV_per_atom": 9, "magnetic_order": "none"}, "run_times": {"this_property": ["Our DFT code, r²SCAN single point with Bader charges (10 atoms, 576 k-points): 20 s on 4 vCPUs (AMD EPYC)."]}}